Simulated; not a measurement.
{"formula": "AgNO3", "space_group": "R3c", "property": "point defect", "of": {"defect": "interstitial H"}, "method": {"name": "r²SCAN supercell at one k-point, searched from several starting structures in PBEsol, corrected for its size, and set against HSE06's band edges", "program": "VASP 6.6.1, with our DFT code for the band edges and the permittivity, and pydefect 0.10.1 for the correction"}, "notes": ["Charges from +1 to −1 were calculated, in a supercell of 60 atoms whose images lie 9.6 Å apart. There, at one mean-value k-point, away from Γ, VASP relaxed ten defect structures with PBEsol, and then, with r²SCAN, the best at each charge that the defect held. A relaxation stops, often at its first step in the second functional, once it is predicted to gain under 4 meV more in the first or 8 meV in the second, and that gain is counted. One that runs out of steps may have up to 50 meV left. The size correction (after Kumagai and Oba) uses a static permittivity of 7.4 to 7.5 by axis.", "Only its likeliest places were calculated, so a lower one may have been missed. Only the nearest neighbours are listed, so longer bonds may be left out.", "The remaining notes are on the crystal's structure and ground state.", "r²SCAN puts Cu's and Ag's filled d levels too high, so such a compound's gap is typically 0.8 to 1.5 eV too narrow, and can close."], "caution": "Some of these results are doubtful; see the notes after them.", "values": {"stable_charges": null, "transition_levels": null, "formation_energy_with_fermi_level_at_valence_band_top_eV": null, "formation_energy_with_fermi_level_in_mid_gap_eV": null}, "structure": {"cell": {"a": 5.155, "c": 16.388}, "sites": [["Ag", "6a", 0, 0, 0], ["N", "6a", 0, 0, 0.2246], ["O", "18b", 0.1263, 0.3981, 0.3907]], "relaxed_in": "r²SCAN", "starting_structure": "a calculated one from the Materials Project"}, "ground_state": {"method": "r²SCAN", "program": "our DFT code", "energy_above_hull_meV_per_atom": 0, "magnetic_order": "none"}, "notes_on_the_results": {"notes": ["The band edges are HSE06's, by our DFT code, 3.6 eV apart. Aligned by the mean electrostatic potential, HSE06's valence-band top lies 0.92 eV below r²SCAN's, and its conduction-band bottom 0.50 eV above r²SCAN's, whose gap is 2.16 eV with the supercell's settings. Unless it is said below, a deep level stays put while those edges move, so its depth changes by that edge's shift.", "The defect's levels aren't settled, since at a charge of −1 the whole cell rearranged. Started from the same rearrangement, the perfect supercell gains nothing that matters in PBEsol, so the rearrangement is the defect's own, and reaches too far for this cell.", "The study goes on without counting those runs of the defect, so none of the numbers below is settled. As the Fermi level rises through the gap, the defect's charge goes from +1 to 0, then −1. (+1/0) lies 2.10 eV above the valence-band top and 1.49 eV below the conduction-band bottom. (0/−1) lies 2.79 eV above the valence-band top and 0.79 eV below the conduction-band bottom. A missing state could only deepen the donor level.", "At a charge of +1, it has 1 O at 1.03 Å. At a charge of 0, with one unpaired electron and 70% of the atoms' spin on two Ag and one O, it has 1 O at 0.97 Å, and one N atom has moved 0.8 Å away from it. At a charge of −1, it has 2 Ag at 1.71 to 1.81 Å, and one Ag atom has moved 1.1 Å towards it.", "Formation energy, not settled: 1.91 eV with the Fermi level in mid-gap (0.12 eV at the valence-band top and 1.43 eV at the conduction-band bottom), with a chemical potential, counted from the element at 0 K, of −1.53 eV for H, in equilibrium with N₂ gas at 1000 K and 1 bar, solid AgO from the Materials Project and solid H₂O from the Materials Project. By these energies the crystal can't form from N₂ and O₂ at 1000 K and 1 bar (−1.03 eV for N and −1.10 eV for O), so the growth that needs the least of those gases is taken, whether or not it is the best. Steam and other gaseous compounds are counted only as solids at 0 K, so in a crystal that hydrogen reduces easily the true energy is higher. From H₂ gas at 1000 K and 1 bar, whatever else that would form, H⁺ costs −0.70 eV with the Fermi level at the valence-band top.", "At a charge of 0 the defect can capture a hole from the valence-band top, which frees 2.10 eV. Its luminescence isn't settled, since its levels aren't, so these numbers are only for information. The atoms then move, by 12.3 amu^½ Å in mass-weighted distance, and give 1.31 eV to phonons, so the emission peaks at 0.79 eV. Of that relaxation, 0.14 eV is the correction for the cell's size, mostly for the ions' polarisation beyond it. The motion and its forces are only those within the cell. By the forces that set off that motion, the phonons' mean energy is 16 meV, and so the Huang–Rhys factor is 82. That makes the band 0.34 eV wide at half its height in the cold, and 0.62 eV at 300 K. The two states' parabolas cross 0.12 eV up, which is the classical barrier to capture without light. Any error in HSE06's gap passes into these energies.", "At a charge of 0 and −1 at least one starting structure didn't settle, or rearranged the whole cell, and is left out.", "These further numbers aren't settled. Another state at a charge of −1 isn't counted, since the whole cell rearranged. If it is counted, then by r²SCAN's own states, at +1, 0 and −1, (+1/−1) lies 1.53 eV below the conduction-band bottom.", "Another form of this crystal is 4 meV per atom lower, so this one may be unstable to a distortion that this supercell can't hold."], "on_the_method": {"known_error": "This sort of defect wasn't checked systematically, but donors' levels deeper than 0.1 eV were 0.4 eV from measured ones on average, and anion vacancies' 0.6 eV; formation energies were 0.5 eV off for Schottky and Frenkel pairs, nearly all in halides, and a like calculation of neutral oxygen vacancies was 0.8 eV off."}}, "run_times": {"this_property": ["Our DFT code, r²SCAN single point (10 atoms, 108 k-points): 4 s on 4 vCPUs (AMD EPYC).", "Our DFT code, HSE06 single point with band energies (10 atoms, 108 k-points, bands at 1 k-point): 16 s on 16 vCPUs (AMD EPYC).", "Our DFT code, r²SCAN single point with band energies (10 atoms, 196 k-points, bands at 4 k-points): 11 s on 4 vCPUs (Intel Xeon).", "Our DFT code, r²SCAN DFPT Γ-point phonons, permittivity and Born charges with their ground state (10 atoms, 128 k-points, further k-points of its own for the field's response): 27 s on 4 vCPUs (AMD EPYC 9R45).", "pydefect, finite-size charge corrections, 13 runs: 2 to 3 s each on 4 vCPUs, summing to 32 s.", "Its runs, timed or not, include those on the perfect crystal, and any on an element, but not those behind its hull of competing phases."]}}